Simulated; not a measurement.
{"formula": "FrYbTe2", "space_group": "R-3m", "property": "electric field gradients and quadrupole couplings", "method": {"name": "r²SCAN+rVV10", "program": "dft", "known_error": "In our tests on 74 crystals, none a known magnet or with a U, 83 quadrupole couplings lay typically 10% from the measured ones, but small ones can be far off, and in four salts with nearly degenerate d orbitals Fe's Mössbauer splittings were mostly 1.6 to 3 times too large."}, "notes": ["The gradients are for atoms at rest. Vzz is the tensor's principal value of largest size.", "Spin–orbit coupling is left out, which can move the gradients at and beside Yb and Te. In our tests it moved some heavy elements' by next to nothing, and Bi's in Bi₂Se₃ by over half.", "We haven't compared a gradient at Fr with measurement, so the known error doesn't cover it.", "The gradients are those of the magnetic state, whose order, uneven filling of the orbitals or slight distortion can give a site a gradient or an asymmetry that the structure's symmetry forbids. Where it makes a site's atoms differ, the largest is given.", "The remaining notes are on the crystal's structure and ground state.", "Nearly all the compounds of Fr from which the hull is built are copies of like elements' compounds, so a missing competing phase is likelier than usual.", "r²SCAN binds trivalent Yb too weakly, by about 0.6 eV for each Yb atom beyond its usual error, and divalent YbCl₂ by 0.4, in our tests against measurement. It also puts Yb's filled 4f levels too high, which narrows the gap of a compound of divalent Yb or closes it.", "r²SCAN+rVV10 can give a metal moments that are too large, or that the real one lacks, and can choose the wrong order."], "caution": "Some of these results are doubtful; see the notes after them.", "structure": {"cell": {"a": 4.514, "c": 26.883}, "sites": [["Fr", "3a", 0, 0, 0], ["Yb", "3b", 0, 0, 0.5], ["Te", "6c", 0, 0, 0.2279]], "relaxed_in": "r²SCAN+rVV10", "starting_structure": "a guess, made by putting other elements into another crystal's structure, with its cell estimated from like compounds, by learned potentials and a fit to DFT's volumes"}, "values": {"sites": {"Fr": {"Vzz_1e21_V_per_m2": -28.7, "asymmetry": 0.01, "Vzz_axis": "along c"}, "Yb": {"Vzz_1e21_V_per_m2": null}, "Te": {"Vzz_1e21_V_per_m2": null}}}, "ground_state": {"method": "r²SCAN+rVV10", "program": "dft", "energy_above_hull_meV_per_atom": 45, "magnetic_order": "antiferromagnetic"}, "notes_on_the_results": {"notes": ["In 10²¹ V/m², Vzz comes out as −0.51 (asymmetry 0.80) at Yb. That isn't given as a value, since the f shell may be partly filled, and this calculation can't be relied on for which of its orbitals are filled.", "In 10²¹ V/m², Vzz comes out as +0.93 (asymmetry 0.41) at Te. That isn't given as a value, since it changes much with the k-points.", "Where the asymmetry is near 1, Vzz's sign and axis say little.", "The remaining notes are on the crystal's structure and ground state.", "With an open 4f shell on Yb, the crystal may really have a gap: in our tests r²SCAN left none in NaYbS₂, to which HSE06 gave 2.2 eV."]}, "run_times": {"this_property": ["r²SCAN+rVV10 single point with electric field gradients, 2 runs (8 atoms, spin-polarised): 9.1 min (588 k-points) and 22 min (1,440 k-points) on 16 vCPUs (Intel Xeon)."]}}